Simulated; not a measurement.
{"formula": "Li2MgN2H2", "space_group": "Pbcn", "property": "spin–orbit splittings at the band edges", "method": {"name": "r²SCAN with spin–orbit coupling", "program": "dft", "known_error": "In our tests on 11 semiconductors with no atom heavier than tellurium, r²SCAN's split-off energies were typically 5% under the measured ones (in Carrier and Wei, arXiv:cond-mat/0403409), while its gaps are usually too narrow, and its spin splittings have had only one test against measurement (Sakano et al., arXiv:1205.3005)."}, "notes": ["The bands, and so the gap, were made self-consistent with spin–orbit coupling, with no atom moved.", "The crystal has an inversion, which with time reversal keeps every level twofold, so no band's spins are split.", "The remaining notes are on the crystal's structure and ground state.", "The gap in r²SCAN is typically 20 to 30% too narrow, by our tests."], "structure": {"cell": {"a": 5.069, "b": 9.612, "c": 5.161}, "sites": [["Li", "4c", 0, 0.0109, 0.25], ["Li", "4c", 0, 0.2538, 0.25], ["Mg", "4c", 0, 0.7378, 0.25], ["N", "8d", 0.2277, 0.1408, 0.0024], ["H", "8d", 0.1638, 0.4442, 0.4469]], "relaxed_in": "r²SCAN", "starting_structure": "a calculated one from the Materials Project"}, "values": {"r²SCAN_gap_without_the_coupling_eV": 3.03, "r²SCAN_gap_with_the_coupling_eV": 3.03, "valence_top_at": "Γ", "conduction_bottom_at": "Γ", "valence_spin_splitting_meV": 0, "valence_spin_splitting_coefficient_α_eV_Å": 0, "conduction_spin_splitting_meV": 0, "conduction_spin_splitting_coefficient_α_eV_Å": 0}, "ground_state": {"method": "r²SCAN", "program": "dft", "energy_above_hull_meV_per_atom": 0, "magnetic_order": "none"}, "notes_on_the_results": {"notes": ["Without the coupling, neither edge is a threefold level that lies clear of the other bands, so no split-off energy is given."]}, "run_times": {"this_property": ["r²SCAN+SOC single point with band energies (28 atoms, 48 k-points, with a search for the band edges over many further k-points): 10 s on 16 vCPUs (Intel Xeon)."]}}